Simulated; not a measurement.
{"formula": "C16H14N2O10", "space_group": "P-1", "property": "Bader charges", "method": {"name": "r²SCAN+rVV10, with Bader's analysis of the density", "program": "our DFT code", "known_error": "In our tests on over 100 crystals, our DFT code's and VASP's mean charges of an element differed by 0.01 e in the median, and by about 0.3 e at most, in perchlorates, where our DFT code's match a calculation with all the electrons."}, "notes": ["Sites are numbered by element in the order of the structure's list, and are given only where an element's atoms differ by 0.05 e or more.", "A Bader charge is not an oxidation state: in a salt it's usually smaller, and in an alloy it also counts how the atoms share the space.", "Our own script averages the atoms' charges, and gives any maximum of the density on a bond between two like atoms of a non-metal or metalloid to those atoms."], "caution": "The crystal's structure or ground state is in some doubt; see the notes after the results.", "structure": {"cell": {"a": 5.668, "b": 5.853, "c": 12.637, "alpha": 85.06, "beta": 83.34, "gamma": 68.71}, "sites": [["C", "2i", -0.0071, 0.1679, 0.2107], ["C", "2i", 0.0291, 0.2825, 0.3902], ["C", "2i", 0.0677, 0.1493, 0.1016], ["C", "2i", 0.0822, 0.2997, 0.2718], ["C", "2i", 0.2316, 0.2653, 0.0523], ["C", "2i", 0.2408, 0.4218, 0.2226], ["C", "2i", 0.3141, 0.4013, 0.1133], ["C", "2i", 0.316, 0.5874, 0.2828], ["H", "2i", 0.1329, 0.9248, 0.753], ["H", "2i", 0.2266, 0.6684, 0.4957], ["H", "2i", 0.2446, 0.1714, 0.6012], ["H", "2i", 0.2884, 0.2491, 0.9675], ["H", "2i", 0.4356, 0.4986, 0.0779], ["H", "2i", 0.4429, 0.2492, 0.7155], ["H", "2i", 0.5135, -0.022, 0.6144], ["O", "2i", 0.2014, 0.1963, 0.4489], ["O", "2i", 0.2128, 0.648, 0.5752], ["O", "2i", 0.1967, 0.6701, 0.3675], ["O", "2i", 0.363, 0.0907, 0.6544], ["O", "2i", 0.4929, 0.357, 0.7635], ["N", "2i", 0.033, -0.0072, 0.9508]], "relaxed_in": "r²SCAN+rVV10", "starting_structure": "a measured one from the Crystallography Open Database"}, "values": {"mean_charges_e": {"C": 0.47, "H": 0.42, "O": -1.24, "N": -0.5}, "charges_of_unlike_sites_e": {"C1": -0.01, "C2": 1.7, "C3": 0.38, "C4": -0.01, "C5": -0.01, "C6": 0.0, "C7": 0.0, "C8": 1.7, "H1": 0.16, "H2": 0.66, "H3": 0.63, "H4": 0.11, "H5": 0.08, "H6": 0.67, "H7": 0.64, "O1": -1.25, "O2": -1.21, "O3": -1.26, "O4": -1.24, "O5": -1.24}, "mean_basin_volumes_Å3": {"C": 9.0, "H": 3.4, "O": 16.4, "N": 14.9}}, "ground_state": {"method": "r²SCAN+rVV10", "program": "our DFT code", "energy_above_hull_meV_per_atom": 206, "magnetic_order": "none"}, "notes_on_the_results": {"notes": ["The remaining notes are on the crystal's structure and ground state.", "Its volume ends 10% smaller and its cell's b ends 10% shorter than in the measured structure from which it began. The calculation leaves out thermal and zero-point expansion.", "In our tests on crystals of molecules, so narrow a gap in r²SCAN+rVV10 was typically 25 to 40% narrower than HSE06's, which may itself be too narrow."]}, "run_times": {"this_property": ["Our DFT code, r²SCAN+rVV10 single point with Bader charges (42 atoms, 120 k-points): 28 s on 16 vCPUs (AMD EPYC)."]}}